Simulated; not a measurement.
{"formula": "DyRh3C", "space_group": "Pm-3m", "property": "Seebeck coefficient against doping and temperature", "of": {"carriers": "electrons"}, "method": {"name": "Boltzmann equation at a constant relaxation time, on r²SCAN's bands with spin–orbit coupling", "program": "VASP 6.6.1 and BoltzTraP2 26.3.1", "known_error": "In our tests on six undoped semimetals at 300 K, it had the wrong sign in four, and missed the measured coefficients by 9 to 177 μV/K. In later tests with our DFT code on ScAs and WSi₂, whose bands overlap by over 1 eV, it had the right signs, and missed their small coefficients by up to 7 μV/K. Our only test on a doped crystal whose bands overlap by over 0.1 eV in r²SCAN was Cu₃SbSe₄, which is really a semiconductor, and there it missed measured coefficients by up to 340 μV/K."}, "notes": ["The bands are VASP's, with its own PAW files, since our DFT code can't give spin–orbit coupling with the PAW files that we made to hold 4f in the core. So their gap without the coupling can differ from the ground state's.", "Each mass is that of one parabolic band with as many electrons and the same conductivity or Seebeck coefficient. Those are of the electrons alone, and count the undoped crystal's own among them.", "While one sign of carrier conducts, the coefficient depends on how the relaxation time changes with energy, and not on its length. The second set of values has scattering in proportion to the density of states, which in doped crystals missed measurements by more, nearly always falling short, and sometimes had the wrong sign. Among undoped semimetals it had the measured sign in CoSi, NbP, NbAs, TaAs and ScAs, but on r²SCAN's bands not in Fe₂VAl.", "Doping only moves the Fermi level in the static crystal's bands, which is crude at 10²¹ per cm³. Phonon drag and polarons are left out, and whether the crystal can be so doped or so heated isn't calculated.", "The remaining notes are on the crystal's structure and ground state.", "Dy is calculated as trivalent, with its 4f electrons held in the core, so their moment and levels are left out. Its PAW file is pslibrary's, regenerated with an added f projector that was set by agreement with VASP."], "caution": "Some of these results are doubtful; see the notes after them.", "values": {"net_doping_per_cm3": [1e+18, 1e+19, 1e+20, 1e+21], "seebeck_coefficient_microvolt_per_K": {"300 K": [-10, -10, -10, -11], "600 K": [-12, -13, -14, -21], "900 K": [-7, -7, -10, -27]}, "seebeck_coefficient_with_scattering_by_density_of_states_microvolt_per_K": {"300 K": [10, 10, 8, 6], "600 K": [29, 29, 27, 17], "900 K": [26, 26, 27, 29]}, "conductivity_over_relaxation_time_1e18_per_ohm_m_s": {"300 K": [85, 85, 86, 100], "600 K": [87, 87, 88, 100], "900 K": [92, 92, 93, 100]}, "undoped_seebeck_coefficient_microvolt_per_K": {"300 K": -10, "600 K": -12, "900 K": -7}, "undoped_seebeck_coefficient_with_scattering_by_density_of_states_microvolt_per_K": {"300 K": 10, "600 K": 29, "900 K": 26}, "undoped_conductivity_over_relaxation_time_1e18_per_ohm_m_s": {"300 K": 85, "600 K": 87, "900 K": 92}, "undoped_carriers_of_each_sign_per_cm3": {"300 K": 6.9e+20, "600 K": 7.2e+20, "900 K": 8.6e+20}, "fermi_level_above_the_conduction_band_bottom_eV": {"300 K": [0.14, 0.15, 0.16, 0.27], "600 K": [0.14, 0.14, 0.15, 0.26], "900 K": [0.14, 0.14, 0.15, 0.25]}, "conductivity_mass_in_electron_masses": {"300 K": [0.87, 0.87, 0.87, 0.89], "600 K": [0.89, 0.89, 0.89, 0.92], "900 K": [0.92, 0.92, 0.93, 0.96]}, "seebeck_mass_in_electron_masses": {"300 K": [1.7, 1.7, 1.6, 1.5], "600 K": [1.6, 1.6, 1.6, 1.6], "900 K": [1.7, 1.7, 1.7, 1.7]}, "highest_power_factor_over_relaxation_time_1e10_W_per_m_K2_s": {"300 K": 1.2, "600 K": 4.5, "900 K": 7.4}, "doping_at_that_power_factor_per_cm3": {"300 K": 1e+21, "600 K": 1e+21, "900 K": 1e+21}, "seebeck_coefficient_at_that_power_factor_microvolt_per_K": {"300 K": -11, "600 K": -21, "900 K": -27}, "overlap_of_these_bands_eV": 1.17}, "structure": {"cell": {"a": 4.143}, "sites": [["Dy", "1a", 0, 0, 0], ["Rh", "3c", 0, 0.5, 0.5], ["C", "1b", 0.5, 0.5, 0.5]], "relaxed_in": "r²SCAN", "starting_structure": "a calculated one from the Materials Project"}, "ground_state": {"method": "r²SCAN", "program": "our DFT code", "energy_above_hull_meV_per_atom": 17, "magnetic_order_without_4f_moments": "none"}, "notes_on_the_results": {"notes": ["The undoped crystal's own electrons and holes change the coefficient by 10 μV/K or more up to 10²¹ per cm³ at 300 K, up to 10²¹ at 600 K and up to 10²¹ at 900 K, and the second set's often at heavier doping and lower temperature too. Those values hang on the overlap, and on giving electrons and holes the same relaxation time. r²SCAN can close a real gap. In our DFT code and without spin–orbit coupling, HSE06 gives these bands no gap.", "The bands have an overlap of 1.17 eV, against an overlap of 1.42 eV without spin–orbit coupling. A narrow gap or an overlap can change much with the method, and these results with it. The 4f electrons of Dy are held in the core. That leaves out their moments, which would scatter the carriers, and their levels, which may lie in the gap and trap them.", "Within 0.3 eV of their bottom, the conduction bands have minima at Γ (one valley, shared by 2 bands).", "BoltzTraP2 interpolated the bands from 698 k-points that symmetry leaves distinct, and misses further points in and around the overlap by about 1 meV.", "If the real crystal has a gap, even HSE06 may leave it too narrow or closed, since the structure was relaxed without one, which can move the bonds that set it.", "The undoped values hang on the overlap, and the coefficient above all on the assumption that electrons and holes have the same relaxation time. At 300, 600 and 900 K the two sets disagree even in its sign, so the bands alone don't settle it.", "The highest power factor is sought among the dopings of 10¹⁷ to 10²¹ per cm³ that give the coefficient the carriers' own sign, and leave the Fermi level within 0.5 eV of the overlap. At 300, 600 and 900 K it is still rising at one of those limits. At 300, 600 and 900 K its coefficient is under 100 μV/K in size, so the carriers' own conduction of heat would leave a poor thermoelectric."]}, "run_times": {"this_property": ["VASP, r²SCAN single point, 2 runs (5 atoms): 24 s (5×5×5 k-mesh, light settings) and 38 s (686 k-points) on 4 vCPUs.", "VASP, r²SCAN single point with band energies (5 atoms, 686 k-points, bands at 78 k-points): 1.7 min on 4 vCPUs (AMD EPYC).", "VASP, r²SCAN+SOC single point with band energies, 4 runs (5 atoms, 686 k-points): from 3.7 min (bands at 35 k-points) to 16 min (bands at 255 k-points) on 16 vCPUs (AMD EPYC), summing to 40 min.", "BoltzTraP2, band interpolation and Boltzmann transport (5 atoms, 9 bands, 698 irreducible k-points): 49 s on 4 vCPUs (Intel Xeon).", "BoltzTraP2, band interpolation and search for valleys (5 atoms, 9 bands, 698 irreducible k-points): 44 s on 4 vCPUs (Intel Xeon).", "Together these used 11 vCPU-hours."]}}